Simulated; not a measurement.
{"material": "Tl(0001) on BN(0001) (layered boron nitride structure)", "family": "metal films on covalent crystals", "design": {"metal": "Tl(0001)", "substrate": "hBN(0001)"}, "interface": "Tl(0001) on BN(0001) (layered boron nitride structure)", "metal_structure": "hcp", "model": "A clean film on a clean face, at 0 K. It is strained to a common cell with at least six of its atoms to a layer, and never to a smaller one or a multiple of that, even where the two lattices match, so it usually meets the face at many different sites. The work of adhesion is the work to part them, or twice the metal's surface energy if that is less. The contact angle follows from it by the Young–Dupré equation.", "method": "r²SCAN+rVV10 with PAW at 450 eV, in the DFT code. The learned potential PET-MAD searched for the face's reconstruction and the film's placing, and DFT relaxed the lowest that it found, with the ceramic's lower half held and the film's outer layers rigid. There is no dipole correction. Each material's crystal and surface energy, and an insulator's band edges, were calculated once beforehand, and aren't among this design's timed runs.", "check_against_measurements": {"summary": "This method failed its check. The work of adhesion was compared with published wetting, mostly read at second hand. Nearly all is of liquid drops, whose works were divided by 0.78, the median ratio of the liquids' measured tensions to the calculated surface energies. On 27 pairs, changes were 0.65 J/m² off, where 0.45 was allowed and predicting none gives 0.61, and the values were 0.7 J/m² too high on average, perhaps because the measured faces were oxidised. Changes of metal on one crystal were 0.44 off, against 0.70, and changes of crystal 0.92, against 0.36. The angle was not scored, and the height and the barrier are unchecked. Only six of the listed crystals were compared, and no film of Sb, Bi or a compound.", "properties": {}}, "work_of_adhesion_J_per_m2": 0.36, "work_to_part_J_per_m2": 0.36, "work_to_part_before_sides_relax_J_per_m2": 0.36, "work_to_part_by_PET_MAD_J_per_m2": 0.16, "given_back_as_sides_relax_J_per_m2": {"film": 0.0, "ceramic": 0.01}, "contact_angle_degrees": 104, "metal_surface_energy_J_per_m2": 0.47, "ceramic_surface_energy_mean_of_both_faces_J_per_m2": 0.2, "first_layer_above_highest_ceramic_atom_angstrom": 3.59, "first_layer_to_nearest_ceramic_atom": {"Tl–B": {"least_angstrom": 3.62, "mean_angstrom": 3.72, "film_atoms": 7, "film_atoms_near_the_least": 7, "near_means_within_angstrom": 0.35}, "Tl–N": {"least_angstrom": 3.6, "mean_angstrom": 3.7, "film_atoms": 7, "film_atoms_near_the_least": 7, "near_means_within_angstrom": 0.35}}, "in_the_top_angstrom_of_a_cell_of_the_bare_face": "1 N and 1 B", "area_angstrom2": 70.4, "film_principal_strains": [-0.0233, -0.0233], "angle_as_laid_between_film_shortest_in_plane_bond_and_face_shortest_repeat_degrees": 5.2, "k_mesh": [3, 3, 1], "electron_barrier_with_HSE06_edges_eV": 2.24, "ceramic_HSE06_gap_on_its_mesh_eV": 5.73, "barrier_range_over_the_middle_atoms_eV": 0.04, "barrier_definition": "The bulk's HSE06 conduction edge, lined up on the electrostatic potential at the slab's middle atoms, less the slab's r²SCAN+rVV10 Fermi level. The range is the span of those atoms' line-ups. That span is between single sites of a thin, relaxed slab, and isn't the mean's error. In 173 test designs the innermost atoms alone moved the mean by at most about 0.25 eV.", "bulk_HSE06_and_r2SCAN_edges_seconds_on_16_CPUs": 17, "structure_relaxed_by_PET_MAD": {"cell_angstrom": [[-6.251, -6.497, 0.0], [2.501, -8.662, 0.0], [0.0, 0.0, 33.528]], "elements": ["B", "B", "B", "B", "B", "B", "B", "B", "B", "B", "B", "B", "B", "N", "N", "N", "N", "N", "N", "N", "N", "N", "N", "N", "N", "N", "B", "B", "B", "B", "B", "B", "B", "B", "B", "B", "B", "B", "B", "N", "N", "N", "N", "N", "N", "N", "N", "N", "N", "N", "N", "N", "B", "B", "B", "B", "B", "B", "B", "B", "B", "B", "B", "B", "B", "N", "N", "N", "N", "N", "N", "N", "N", "N", "N", "N", "N", "N", "B", "B", "B", "B", "B", "B", "B", "B", "B", "B", "B", "B", "B", "N", "N", "N", "N", "N", "N", "N", "N", "N", "N", "N", "N", "N", "Tl", "Tl", "Tl", "Tl", "Tl", "Tl", "Tl", "Tl", "Tl", "Tl", "Tl", "Tl", "Tl", "Tl", "Tl", "Tl", "Tl", "Tl", "Tl", "Tl", "Tl", "Tl", "Tl", "Tl", "Tl", "Tl", "Tl", "Tl"], "positions_angstrom": [[-1.24, -12.267, 5.502], [-2.49, -10.101, 5.502], [-3.741, -7.936, 5.502], [0.01, -10.101, 5.502], [-1.24, -7.936, 5.502], [-2.49, -5.77, 5.502], [1.26, -7.936, 5.502], [0.01, -5.77, 5.502], [-1.24, -3.605, 5.502], [-3.741, -12.267, 5.502], [-4.991, -10.101, 5.502], [0.01, -1.439, 5.502], [-4.991, -5.77, 5.502], [-2.49, -11.545, 5.5], [-3.74, -9.38, 5.5], [-4.991, -7.214, 5.5], [-1.24, -9.38, 5.5], [-2.49, -7.214, 5.5], [-3.74, -5.048, 5.5], [0.01, -7.214, 5.5], [-1.24, -5.048, 5.5], [-2.49, -2.883, 5.5], [1.26, -5.048, 5.5], [0.01, -2.883, 5.5], [1.26, -9.38, 5.5], [-3.74, -13.711, 5.5], [-2.5, -11.549, 8.813], [-3.751, -9.384, 8.813], [-5.001, -7.218, 8.813], [-1.25, -9.384, 8.813], [-2.5, -7.218, 8.813], [-3.751, -5.053, 8.813], [0.0, -7.218, 8.813], [-1.25, -5.053, 8.813], [-2.5, -2.887, 8.813], [1.25, -5.053, 8.813], [0.0, -2.887, 8.813], [1.25, -9.384, 8.813], [-3.751, -13.715, 8.813], [-1.25, -12.271, 8.813], [-2.5, -10.106, 8.813], [-3.751, -7.94, 8.813], [0.0, -10.106, 8.813], [-1.25, -7.94, 8.813], [-2.5, -5.775, 8.813], [1.25, -7.94, 8.813], [0.0, -5.775, 8.813], [-1.25, -3.609, 8.813], [-3.751, -12.271, 8.813], [-5.001, -10.106, 8.813], [0.0, -1.444, 8.813], [-5.001, -5.775, 8.813], [-1.262, -12.264, 12.36], [-2.512, -10.098, 12.359], [-3.762, -7.932, 12.36], [-0.012, -10.098, 12.359], [-1.262, -7.932, 12.359], [-2.512, -5.767, 12.36], [1.239, -7.932, 12.359], [-0.012, -5.767, 12.36], [-1.262, -3.601, 12.36], [-3.762, -12.264, 12.359], [-5.013, -10.098, 12.36], [-0.012, -1.436, 12.36], [-5.013, -5.767, 12.36], [-2.512, -11.542, 12.361], [-3.763, -9.376, 12.361], [-5.013, -7.21, 12.36], [-1.262, -9.376, 12.361], [-2.512, -7.21, 12.361], [-3.763, -5.045, 12.361], [-0.012, -7.21, 12.361], [-1.262, -5.045, 12.362], [-2.513, -2.879, 12.361], [1.238, -5.045, 12.361], [-0.012, -2.879, 12.361], [1.238, -9.376, 12.36], [-3.763, -13.707, 12.36], [-2.504, -11.527, 16.081], [-3.755, -9.36, 16.077], [-5.004, -7.195, 16.053], [-1.252, -9.36, 16.079], [-2.503, -7.195, 16.067], [-3.754, -5.031, 16.061], [-0.002, -7.194, 16.063], [-1.254, -5.029, 16.06], [-2.504, -2.864, 16.065], [1.247, -5.029, 16.067], [-0.005, -2.863, 16.056], [1.247, -9.36, 16.055], [-3.753, -13.692, 16.056], [-1.254, -12.248, 16.074], [-2.504, -10.082, 16.089], [-3.754, -7.917, 16.067], [-0.003, -10.082, 16.067], [-1.252, -7.916, 16.075], [-2.503, -5.752, 16.063], [1.248, -7.916, 16.055], [-0.003, -5.75, 16.064], [-1.254, -3.585, 16.058], [-3.754, -12.248, 16.071], [-5.005, -10.081, 16.07], [-0.003, -1.42, 16.049], [-5.004, -5.752, 16.052], [-3.418, -18.923, 19.533], [-4.859, -22.021, 19.545], [-2.905, -24.815, 19.527], [-6.288, -25.112, 19.55], [-6.828, -19.229, 19.524], [-7.722, -28.194, 19.523], [-8.243, -22.324, 19.543], [-3.606, -16.935, 22.451], [-5.035, -20.028, 22.449], [-3.066, -22.815, 22.449], [-6.462, -23.122, 22.463], [-4.497, -25.907, 22.457], [-7.894, -26.219, 22.459], [-8.426, -20.335, 22.45], [-3.405, -18.899, 25.269], [-4.834, -21.992, 25.269], [-2.869, -24.777, 25.269], [-6.262, -25.086, 25.269], [-6.798, -19.208, 25.269], [-7.691, -28.18, 25.269], [-8.227, -22.302, 25.269], [-3.583, -16.94, 28.028], [-5.012, -20.033, 28.028], [-3.047, -22.817, 28.028], [-6.441, -23.127, 28.028], [-4.476, -25.911, 28.028], [-7.87, -26.22, 28.028], [-8.406, -20.342, 28.028]]}, "structure_relaxed_by_DFT": {"cell_angstrom": [[-6.251, -6.497, 0.0], [2.501, -8.662, 0.0], [0.0, 0.0, 33.528]], "elements": ["B", "B", "B", "B", "B", "B", "B", "B", "B", "B", "B", "B", "B", "N", "N", "N", "N", "N", "N", "N", "N", "N", "N", "N", "N", "N", "B", "B", "B", "B", "B", "B", "B", "B", "B", "B", "B", "B", "B", "N", "N", "N", "N", "N", "N", "N", "N", "N", "N", "N", "N", "N", "B", "B", "B", "B", "B", "B", "B", "B", "B", "B", "B", "B", "B", "N", "N", "N", "N", "N", "N", "N", "N", "N", "N", "N", "N", "N", "B", "B", "B", "B", "B", "B", "B", "B", "B", "B", "B", "B", "B", "N", "N", "N", "N", "N", "N", "N", "N", "N", "N", "N", "N", "N", "Tl", "Tl", "Tl", "Tl", "Tl", "Tl", "Tl", "Tl", "Tl", "Tl", "Tl", "Tl", "Tl", "Tl", "Tl", "Tl", "Tl", "Tl", "Tl", "Tl", "Tl", "Tl", "Tl", "Tl", "Tl", "Tl", "Tl", "Tl"], "positions_angstrom": [[-1.24, -12.267, 5.502], [-2.49, -10.101, 5.502], [-3.741, -7.936, 5.502], [0.01, -10.101, 5.502], [-1.24, -7.936, 5.502], [-2.49, -5.77, 5.502], [1.26, -7.936, 5.502], [0.01, -5.77, 5.502], [-1.24, -3.605, 5.502], [-3.741, -12.267, 5.502], [-4.991, -10.101, 5.502], [0.01, -1.439, 5.502], [-4.991, -5.77, 5.502], [-2.49, -11.545, 5.5], [-3.74, -9.38, 5.5], [-4.991, -7.214, 5.5], [-1.24, -9.38, 5.5], [-2.49, -7.214, 5.5], [-3.74, -5.048, 5.5], [0.01, -7.214, 5.5], [-1.24, -5.048, 5.5], [-2.49, -2.883, 5.5], [1.26, -5.048, 5.5], [0.01, -2.883, 5.5], [1.26, -9.38, 5.5], [-3.74, -13.711, 5.5], [-2.5, -11.549, 8.813], [-3.751, -9.384, 8.813], [-5.001, -7.218, 8.813], [-1.25, -9.384, 8.813], [-2.5, -7.218, 8.813], [-3.751, -5.053, 8.813], [0.0, -7.218, 8.813], [-1.25, -5.053, 8.813], [-2.5, -2.887, 8.813], [1.25, -5.053, 8.813], [0.0, -2.887, 8.813], [1.25, -9.384, 8.813], [-3.751, -13.715, 8.813], [-1.25, -12.271, 8.813], [-2.5, -10.106, 8.813], [-3.751, -7.94, 8.813], [0.0, -10.106, 8.813], [-1.25, -7.94, 8.813], [-2.5, -5.775, 8.813], [1.25, -7.94, 8.813], [0.0, -5.775, 8.813], [-1.25, -3.609, 8.813], [-3.751, -12.271, 8.813], [-5.001, -10.106, 8.813], [0.0, -1.444, 8.813], [-5.001, -5.775, 8.813], [-1.25, -12.256, 12.172], [-2.5, -10.091, 12.173], [-3.75, -7.925, 12.173], [0.0, -10.091, 12.172], [-1.25, -7.925, 12.173], [-2.5, -5.76, 12.172], [1.25, -7.925, 12.173], [0.0, -5.76, 12.172], [-1.25, -3.594, 12.172], [-3.75, -12.256, 12.173], [-5.001, -10.091, 12.173], [0.0, -1.429, 12.173], [-5.001, -5.76, 12.172], [-2.5, -11.534, 12.173], [-3.75, -9.369, 12.174], [-5.001, -7.203, 12.173], [-1.25, -9.369, 12.173], [-2.5, -7.203, 12.173], [-3.75, -5.038, 12.173], [0.0, -7.203, 12.173], [-1.25, -5.038, 12.173], [-2.5, -2.872, 12.173], [1.25, -5.038, 12.173], [0.0, -2.872, 12.173], [1.25, -9.369, 12.173], [-3.75, -13.7, 12.173], [-2.503, -11.529, 15.533], [-3.753, -9.363, 15.533], [-5.004, -7.198, 15.529], [-1.252, -9.363, 15.531], [-2.503, -7.198, 15.534], [-3.753, -5.033, 15.533], [-0.002, -7.198, 15.531], [-1.252, -5.032, 15.534], [-2.502, -2.867, 15.53], [1.248, -5.032, 15.533], [-0.002, -2.866, 15.53], [1.248, -9.363, 15.524], [-3.753, -13.695, 15.529], [-1.252, -12.251, 15.532], [-2.503, -10.085, 15.532], [-3.753, -7.92, 15.531], [-0.002, -10.085, 15.526], [-1.252, -7.92, 15.532], [-2.503, -5.754, 15.533], [1.248, -7.92, 15.524], [-0.002, -5.754, 15.533], [-1.252, -3.588, 15.53], [-3.753, -12.251, 15.531], [-5.003, -10.085, 15.532], [-0.002, -1.423, 15.524], [-5.003, -5.754, 15.529], [-3.415, -18.899, 19.119], [-4.845, -21.995, 19.116], [-2.883, -24.779, 19.114], [-6.272, -25.088, 19.133], [-6.813, -19.21, 19.126], [-7.704, -28.174, 19.129], [-8.237, -22.301, 19.112], [-3.588, -16.95, 21.865], [-5.016, -20.046, 21.867], [-3.056, -22.832, 21.866], [-6.449, -23.136, 21.867], [-4.481, -25.922, 21.87], [-7.877, -26.231, 21.872], [-8.412, -20.356, 21.868], [-3.425, -18.913, 24.493], [-4.854, -22.006, 24.493], [-2.889, -24.791, 24.493], [-6.283, -25.1, 24.493], [-6.819, -19.222, 24.493], [-7.712, -28.194, 24.493], [-8.248, -22.316, 24.493], [-3.604, -16.954, 27.252], [-5.033, -20.047, 27.252], [-3.068, -22.831, 27.252], [-6.462, -23.141, 27.252], [-4.497, -25.925, 27.252], [-7.89, -26.234, 27.252], [-8.426, -20.356, 27.252]]}, "run_times": ["search of a film's placings with PET-MAD (132 atoms): 164 s on 16 vCPUs (AMD EPYC).", "r²SCAN+rVV10 relaxation of a slab, 5 runs (28 to 132 atoms): 57 to 536 s each on 16 vCPUs (Intel Xeon).", "r²SCAN+rVV10 levels of a slab (132 atoms): 65 s on 16 vCPUs (Intel Xeon)."]}